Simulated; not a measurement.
{"formula": "Ru5Ga4Ge", "space_group": "P4/mmm", "property": "Mössbauer parameters", "of": {"nucleus": "99Ru"}, "method": {"name": "r²SCAN", "program": "dft", "known_error": "In our tests its isomer shifts missed 11 measured ones by 0.06 mm/s on average, of a range of 1.9."}, "notes": ["The parameters are for atoms at rest. Velocities are for the γ ray of 89.4 keV. The coupling is eQVzz, for the excited level's tabulated quadrupole moment Q of +231 mb (Stone, IAEA, INDC(NDS)-0833, 2021). A site's number counts its element's sites in the structure's order.", "The isomer shift is against Ru metal, from the density at the nucleus by a straight line that is fitted to the measured shifts of 11 sites. Four of those are complex ions, which we calculated in salts of our own choice. We haven't compared this nucleus's calculated couplings with measured ones."], "caution": "Some of these results are doubtful; see the notes after them.", "values": {"sites": {"Ru1": {"isomer_shift_mm_per_s": -0.58, "quadrupole_coupling_mm_per_s": -0.01}, "Ru2": {"isomer_shift_mm_per_s": -0.58, "quadrupole_coupling_mm_per_s": 0.03}, "Ru3": {"isomer_shift_mm_per_s": -0.61, "quadrupole_coupling_mm_per_s": -0.04, "Vzz_1e21_V_per_m2": -0.46, "asymmetry": 0, "Vzz_axis": "along c"}}, "mean_isomer_shift_mm_per_s": -0.6}, "structure": {"cell": {"a": 2.998, "c": 15.008}, "sites": [["Ru", "1a", 0, 0, 0], ["Ru", "2g", 0, 0, 0.2001], ["Ru", "2g", 0, 0, 0.4028], ["Ga", "2h", 0.5, 0.5, 0.0998], ["Ga", "2h", 0.5, 0.5, 0.2983], ["Ge", "1d", 0.5, 0.5, 0.5]], "relaxed_in": "r²SCAN", "starting_structure": "a calculated one from the Alexandria database"}, "ground_state": {"method": "r²SCAN", "program": "dft", "energy_above_hull_meV_per_atom": 4, "magnetic_order": "none"}, "notes_on_the_results": {"notes": ["At Ru1, a coarser mesh of k-points changes the quadrupole coupling by 0.01 mm/s.", "So its gradient, in 10²¹ V/m², isn't given as a value: Vzz = −0.117 along c and η = 0.", "At Ru2, a coarser mesh of k-points changes the quadrupole coupling by 0.01 mm/s.", "So its gradient, in 10²¹ V/m², isn't given as a value: Vzz = +0.36 along c and η = 0.", "By Löwdin's projections, Ru1's d orbitals hold 7.52 electrons, and dxy + dx²−y² − (dxz + dyz)/2 − dz² is −0.01, with z along the axis of Vzz; Ru2's d orbitals hold 7.54 electrons, and dxy + dx²−y² − (dxz + dyz)/2 − dz² is −0.01, with z along the axis of Vzz; Ru3's d orbitals hold 7.54 electrons, and dxy + dx²−y² − (dxz + dyz)/2 − dz² is 0.00, with z along the axis of Vzz. These counts move charge from anions to cations, so they compare only between sites with like neighbours, and to about 0.03 electron. A positive imbalance makes Vzz more positive, but uneven p orbitals, which aren't counted, often outweigh it."]}, "run_times": {"this_property": ["r²SCAN single point with electric field gradients (10 atoms, 2,888 k-points): 17 s on 16 vCPUs (AMD EPYC).", "r²SCAN single point with electric field gradients (10 atoms, 1,350 k-points): 38 s on 4 vCPUs (AMD EPYC).", "r²SCAN single point (10 atoms, 676 k-points): 29 s on 4 vCPUs (AMD EPYC).", "Together these used 9.0 vCPU-minutes."]}}